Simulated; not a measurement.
{"formula": "InSbO4", "space_group": "P2_1/c", "property": "band gap", "method": {"name": "HSE06, without phonons or spin–orbit coupling, but for the values that name the coupling", "program": "dft", "known_error": "In our tests on 31 oxides and halides of Zn, Cd, Ga, In, Ge, Sn or Sb, HSE06's gap was nearly always narrower than the measured one, by 0.55 eV on average."}, "notes": ["The change that spin–orbit coupling makes to the gap is from HSE06 made self-consistent with it."], "values": {"band_gap_eV": 2.74, "gap_type": "direct", "valence_top_at": "Γ", "conduction_bottom_at": "Γ", "least_direct_gap_eV": 2.74, "band_gap_with_spin_orbit_eV": 2.74, "least_direct_gap_with_spin_orbit_eV": 2.74}, "structure": {"cell": {"a": 5.754, "b": 4.802, "c": 5.691, "beta": 111.22}, "sites": [["In", "2a", 0, 0, 0], ["Sb", "2d", 0.5, 0, 0.5], ["O", "4e", 0.1712, 0.1714, 0.3686], ["O", "4e", 0.3631, 0.7141, 0.6737]], "relaxed_in": "r²SCAN", "starting_structure": "a calculated one from the Alexandria database"}, "ground_state": {"method": "r²SCAN", "program": "dft", "energy_above_hull_meV_per_atom": 0, "band_gap_eV": 1.68, "band_gap_with_spin_orbit_eV": 1.68, "magnetic_order": "none"}, "run_times": {"this_property": ["HSE06 single point, 2 runs (12 atoms): 6 s (24 k-points) and 9 s (64 k-points) on 16 vCPUs (AMD EPYC).", "HSE06+SOC single point (12 atoms, 24 k-points): 30 s on 16 vCPUs (AMD EPYC).", "Together these used 12 vCPU-minutes."]}}